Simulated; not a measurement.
{"property": "binding energies and charge levels of a defect pair", "host": "wurtzite GaN", "formula": "GaN", "space_group": "P6_3mc", "defect": "C on a site of Ga next to Ge on a site of Ga", "symbol": "C_Ga–Ge_Ga", "method": "The defects' values and the gaps are calculated by DFT, and not measured. The main ones are the hybrid HSE06's, with r²SCAN's beside them where those were obtained. The program is the DFT code, a plane-wave PAW code, at 420 eV, with one mean-value k-point in each supercell. In every functional the cell is held at r²SCAN's lattice, and the host's sites and the distances between them are r²SCAN's. At each charge r²SCAN relaxed many starts in the small cell (sites, bonds made or broken, spins and random moves), and the best of those in the main cell. HSE06 then relaxed the best few at the charges that might be stable, with further starts where a carrier might settle on one atom. Charged cells have Kumagai and Oba's correction (Phys. Rev. B 89, 195205), by our own code, with the static permittivity. Band edges are the perfect crystal's in the same functional, a hybrid's from a coarse mesh plus r²SCAN's change to a fine one, and they aren't shifted to the measured gap. As a check of the size, r²SCAN's lowest structures were relaxed again in the large cell. There is no spin–orbit coupling, dispersion term or vibrational energy. Each run's spin is collinear and fixed. Open shells with no net spin were tried only on dangling bonds in a covalent crystal, or where some moments had turned over by themselves. Holes on separate anions were mostly tried only with parallel spins, so their net spin is undecided.", "known_error": "Against 60 measured levels of pairs, most of them in Si and none a deep one in an oxide, this method's HSE06 missed by 0.09 eV on average and by at most 0.42, so close levels or spins may be in the wrong order, and 14 of the 60 came out metastable or at or beyond a band's edge. Against 18 measured binding energies HSE06 missed by 0.21 eV on average and by at most 0.74, nearly always binding too strongly. Other functionals' values weren't checked against measurements. Levels in wide-gap oxides and nitrides are probably less sure, since they move with the share of exact exchange. The large cell moved about 95% of r²SCAN's levels and bindings by 0.09 eV or less, though it tends to move a layered host's further. Searching 61 defects again, with three times the random moves, found a lower state in HSE06 for 5 of them, by 0.2 to 0.5 eV, and at 7 of 183 stable charges.", "definitions": "The two parts are nearest neighbours of their kinds of site, and an interstitial lies beside its partner or on an atom beside it. A binding energy is the separate parts' energy less the pair's, so it's positive where they attract. At a fixed charge the parts share it in the cheapest way that their counted states allow, which may leave a hole (h⁺) or an electron (e⁻) to the crystal. At a given Fermi level each has its own stable charge, and electrons come and go at that level. A neutral defect is the lowest of its neutral state and its charged ones with their carriers given to the crystal, at the band's edge or self-trapped. Each charge has the lowest sites, shape and spin that were found for it, so a level may join states on unlike sites. Levels are thermodynamic. Stable charges, structures and unlabelled values are HSE06's. A level at or just beyond an edge is of a localised state, and may lie inside the real gap, above all where HSE06's is too narrow. Another functional's values are for the same charges, from its own valence band, and may lie outside its own gap. They're left out where no such state was obtained in it, or its lowest isn't counted. A state isn't counted if a carrier has over 30% of its weight spread on the far half of the atoms, so shallow, hydrogen-like levels are missing, and such a donor or acceptor shows as charged across the gap. Nor is one in which the host breaks down at an extreme charge, by joining its anions with more holes than the parts bring or by further atoms leaving their sites, though most that have a milder charge's shape do count, as do most pairs with v_O at +2. Such states weren't searched in full. A state's energy is its cell's less the perfect cell's, with its electrons exchanged at the valence band's top and no reservoir for its atoms. Its nearest atoms are in Å from its middle. An atom's moment is the spin in its share of the cell, which can be a neighbour's dangling bond's. A small v is a vacancy.", "notes_with_values_in_HSE06_unless_they_name_another_method": [], "band_gap_eV": {"HSE06": 3.2, "r2SCAN": 2.35}, "binding_energies": {"at_fixed_charge": [{"reaction": "C_Ga(+1) + Ge_Ga(+1) → C_Ga–Ge_Ga(+2)", "binding_eV": {"HSE06": -0.19, "r2SCAN": -0.14, "r2SCAN_in_the_large_cell": -0.14}}, {"reaction": "C_Ga(+1) + Ge_Ga(+1) + e⁻ → C_Ga–Ge_Ga(+1)", "binding_eV": {"HSE06": 0.41}}], "by_fermi_level_in_HSE06": [{"fermi_level": "the valence band's top", "reaction": "C_Ga(+2) + Ge_Ga(+1) + e⁻ → C_Ga–Ge_Ga(+2)", "binding_eV": {"HSE06": -0.35}}, {"fermi_level": "mid-gap", "reaction": "C_Ga(+1) + Ge_Ga(+1) → C_Ga–Ge_Ga(+2)", "binding_eV": {"HSE06": -0.19}}, {"fermi_level": "the conduction band's bottom", "reaction": "C_Ga(+1) + Ge_Ga(+1) + e⁻ → C_Ga–Ge_Ga(+1)", "binding_eV": {"HSE06": 0.41}}], "between_neutral_defects_in_HSE06": {"binding_eV": {"HSE06": 0.41}, "with_their_carriers_in_the_crystal": ["C_Ga–Ge_Ga(+1)", "C_Ga(+1)", "Ge_Ga(+1)"]}, "further_apart_in_r2SCAN": {"charge": 2, "about": "Some pairings beyond nearest neighbours, on the nearest pair's kinds of site, each relaxed once at its spin, with no search. A negative energy means that it's bound more strongly.", "pairings": [{"sites_apart_Å": 4.5, "energy_above_the_nearest_pair_eV": {"r2SCAN": 0.13}}, {"sites_apart_Å": 4.5, "energy_above_the_nearest_pair_eV": {"r2SCAN": 0.14}}, {"sites_apart_Å": 4.5, "energy_above_the_nearest_pair_eV": {"r2SCAN": 0.15}}, {"sites_apart_Å": 4.5, "energy_above_the_nearest_pair_eV": {"r2SCAN": 0.16}}]}}, "stable_charges_in_HSE06": [2, 1], "charge_transition_levels": [{"transition": "(+2/+1)", "above_valence_band_eV": {"HSE06": 2.59, "r2SCAN": 1.95, "r2SCAN_in_the_large_cell": 1.97}, "below_conduction_band_in_HSE06_eV": 0.61}], "levels_at_or_just_beyond_an_edge_in_HSE06": [{"transition": "(+1/0)", "above_valence_band_eV": {"HSE06": 3.23, "r2SCAN": 2.7, "r2SCAN_in_the_large_cell": 2.72}, "below_conduction_band_in_HSE06_eV": -0.03}], "parts_alone": {"C_Ga": {"stable_charges_in_HSE06": [2, 1], "charge_transition_levels": [{"transition": "(+2/+1)", "above_valence_band_eV": {"HSE06": 0.16, "r2SCAN": -0.27, "r2SCAN_in_the_large_cell": -0.27}, "below_conduction_band_in_HSE06_eV": 3.04}]}, "Ge_Ga": {"stable_charges_in_HSE06": [1], "charge_transition_levels": []}}, "states": [{"method": "HSE06", "charge": 3, "stable_for_fermi_levels_eV": null, "net_spin_μB": 1, "structure": "One C lies 0.59 Å from a 4-fold site of Ga, with 3 N at 1.39 to 1.41 Å. One Ge lies on a 4-fold site of Ga, with 4 N at 1.86 to 1.89 Å. Those two atoms are 3.78 Å apart. Its largest moments, in μB, are 0.83 on N.", "energy_eV": {"HSE06": 3022.227}, "of_which_Kumagai_Oba_correction_eV": 1.224}, {"method": "HSE06", "charge": 2, "stable_for_fermi_levels_eV": [0.0, 2.59], "net_spin_μB": 0, "structure": "One C lies 0.57 Å from a 4-fold site of Ga, with 3 N at 1.39 to 1.42 Å. One Ge lies on a 4-fold site of Ga, with 4 N at 1.80 to 1.90 Å. Those two atoms are 3.68 Å apart.", "energy_eV": {"HSE06": 3021.89}, "of_which_Kumagai_Oba_correction_eV": 0.476, "nearest_atoms": ["C 0.00 -1.23 1.37", "Ge 0.00 1.23 -1.37", "N 0.01 -0.91 2.73", "N 1.23 -1.53 0.73", "N -1.22 -1.53 0.73", "N 0.00 1.32 0.43", "N 1.54 2.07 -2.04", "N -1.55 2.07 -2.04", "N 0.00 -0.56 -2.03"], "next_state_found": {"method": "HSE06", "higher_by_eV": {"HSE06": 0.08}, "net_spin_μB": 0, "structure": "One C lies 0.50 Å from a 4-fold site of Ga, with 3 N at 1.41 to 1.42 Å. One Ge lies on a 4-fold site of Ga, with 4 N at 1.80 to 1.89 Å. Those two atoms are 3.61 Å apart."}}, {"method": "HSE06", "charge": 1, "stable_for_fermi_levels_eV": [2.59, 3.2], "net_spin_μB": 1, "structure": "One Ge lies on a 4-fold site of Ga, with 4 N at 1.79 to 1.90 Å. One C lies 0.54 Å from a 4-fold site of Ga, with 3 N at 1.47 Å. Those two atoms are 3.67 Å apart. Its largest moments, in μB, are 0.61 on C.", "energy_eV": {"HSE06": 3024.481}, "of_which_Kumagai_Oba_correction_eV": 0.082, "nearest_atoms": ["Ge 0.78 1.66 -0.11", "C -0.78 -1.66 0.11", "N -0.78 -1.32 1.54", "N -2.05 -2.03 -0.53", "N 0.49 -2.03 -0.53", "N -0.73 0.93 -0.75", "N 2.32 0.74 -0.69", "N 0.85 3.46 -0.69", "N 0.81 1.61 1.78"], "next_state_found": {"method": "HSE06", "higher_by_eV": {"HSE06": 0.08}, "net_spin_μB": 1, "structure": "One C lies 0.43 Å from a 4-fold site of Ga, with 3 N at 1.48 Å. One Ge lies on a 4-fold site of Ga, with 4 N at 1.79 to 1.90 Å. Those two atoms are 3.57 Å apart. Its largest moments, in μB, are 0.64 on C."}}, {"method": "HSE06", "charge": 0, "stable_for_fermi_levels_eV": null, "net_spin_μB": 0, "structure": "One Ge lies on a 4-fold site of Ga, with 4 N at 1.80 to 1.90 Å. One C lies 0.78 Å from a 4-fold site of Ga, with 3 N at 1.28 to 1.46 Å. Those two atoms are 3.88 Å apart. Of the host's other atoms, these have drawn apart: Ga–N from 1.95 to 2.75 Å.", "energy_eV": {"HSE06": 3027.708}, "of_which_Kumagai_Oba_correction_eV": 0}, {"method": "HSE06", "charge": -1, "stable_for_fermi_levels_eV": null, "net_spin_μB": 1, "structure": "One N lies between the sites, with 1 C at 1.22 Å and 1 Ga at 1.95 Å. One Ge lies on a 4-fold site of Ga, with 4 N at 1.78 to 1.92 Å. One C lies on a 4-fold site of N, with 1 N at 1.22 Å and 2 Ga at 1.99 to 2.00 Å. A 4-fold site of Ga is empty, 1.45 Å from the N, 3.17 Å from the Ge and 1.96 Å from the C. Its largest moments, in μB, are 0.52 on N and 0.12 on C.", "energy_eV": {"HSE06": 3031.459}, "of_which_Kumagai_Oba_correction_eV": 0.253}, {"method": "HSE06", "charge": -2, "stable_for_fermi_levels_eV": null, "net_spin_μB": 0, "structure": "One Ge lies 0.34 Å from a 4-fold site of Ga, with 5 N at 1.81 to 2.18 Å. One C lies 0.31 Å from a 4-fold site of N, with 1 N at 1.27 Å and 2 Ga at 1.92 to 1.98 Å. One N lies between the sites, with 1 C at 1.27 Å, 1 Ga at 1.89 Å and 1 Ge at 2.01 Å. A 4-fold site of Ga is empty, 2.88 Å from the Ge, 1.98 Å from the C and 1.67 Å from the N.", "energy_eV": {"HSE06": 3034.735}, "of_which_Kumagai_Oba_correction_eV": 0.788}], "search": {"charges_tried": [-2, -1, 0, 1, 2, 3, 4], "r2SCAN_relaxations_in_the_small_cell": 468, "r2SCAN_relaxations_in_the_main_cell": 45, "HSE06_relaxations": 23}, "host_crystal": {"lattice": "relaxed in r²SCAN", "primitive_cell_Å": ["3.1830 0.0000 0.0000", "-1.5915 2.7566 0.0000", "0.0000 0.0000 5.1833"], "atoms_Å": ["Ga 0.0000 1.8377 0.0001", "Ga 1.5915 0.9189 2.5917", "N 0.0000 1.8377 1.9530", "N 1.5915 0.9189 4.5447"], "static_permittivity_in_r2SCAN_xx_yy_zz": [9.6, 9.6, 10.6], "supercells": {"small": {"atoms": 72, "nearest_image_Å": 9.9}, "main": {"atoms": 156, "nearest_image_Å": 12.6, "matrix": [[3, -1, 1], [-2, -3, 2], [1, -2, -2]], "k_point": [0.23, 0.27, 0.25]}, "large": {"atoms": 312, "nearest_image_Å": 16.4}}}, "run_times": ["search of many r²SCAN relaxations, four at a time, in the small cell, 11 runs (72 atoms): 627 to 1,738 s each on 16 vCPUs (AMD EPYC).", "r²SCAN relaxation, in the main cell, 50 runs: 49 to 398 s each on 8 vCPUs (AMD EPYC, Intel Xeon).", "HSE06 band edges, in the primitive cell (4 atoms): 11 s on 32 vCPUs (AMD EPYC).", "r²SCAN band edges, in the primitive cell, 2 runs (4 atoms): 6 to 9 s each on 32 vCPUs (AMD EPYC).", "HSE06 relaxation, in the main cell, 24 runs: 6 to 19 s each on one H100.", "r²SCAN relaxation, in the large cell: 58 s on 32 vCPUs (AMD EPYC).", "r²SCAN relaxation, in the large cell, 3 runs: 6 to 10 s each on one H100."]}